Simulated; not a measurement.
{"formula": "ZnBe2Se3", "space_group": "Cc", "property": "self-trapping of a carrier as a small polaron", "of": {"carrier": "hole"}, "method": {"name": "r²SCAN supercell at one k-point, searched from several distortions in PBEsol, with the carrier's self-interaction avoided by taking its energy from an orbital of the distorted, neutral cell and its forces from a run with a twentieth of it", "program": "VASP 6.6.1, with our DFT code for the permittivities", "known_error": "In 34 cases in oxides and halides, of which only three were free holes, it agreed with measurement on whether a carrier traps itself."}, "notes": ["A starting distortion around a single atom was calculated for Se, and for no other element.", "Only a few of the crystal's bonds and sites were distorted, so a trap elsewhere isn't ruled out.", "The remaining notes are on the crystal's structure and ground state.", "The gap in r²SCAN is typically 20 to 30% too narrow, by our tests."], "values": {"trapping_energy_eV": 0.0}, "structure": {"cell": {"a": 6.517, "b": 11.322, "c": 6.505, "beta": 109.1}, "sites": [["Zn", "4a", 0, 0.0863, 0], ["Be", "4a", -0.0002, 0.4167, 0.0014], ["Be", "4a", 0.002, 0.2543, 0.502], ["Se", "4a", 0.1047, 0.4183, 0.3682], ["Se", "4a", 0.1349, 0.2621, 0.8701], ["Se", "4a", 0.1394, 0.0951, 0.3934]], "relaxed_in": "r²SCAN", "starting_structure": "a calculated one from the Alexandria database"}, "ground_state": {"method": "r²SCAN", "program": "our DFT code", "energy_above_hull_meV_per_atom": 14, "magnetic_order": "none"}, "notes_on_the_results": {"notes": ["The supercell has 48 atoms, and its images lie 9.9 Å apart. In that cell, at one mean-value k-point, away from Γ, VASP relaxed five starting distortions with PBEsol, in which none bound the hole, and then the likeliest of them with r²SCAN. In r²SCAN, at that k-point, the undistorted cell's highest filled orbital is 85% on Se and 11% on Zn, counting only what lies within spheres about the atoms.", "No self-trapped hole was found. From the likeliest starting structure it spread too far to count as localised in both functionals, even when the forces that it exerts on the atoms were artificially increased. So the trapping energy is given as 0. A large polaron, wider than the cell, isn't ruled out."]}, "run_times": {"this_property": ["Our DFT code, r²SCAN single point (12 atoms, 36 k-points): 9 s on 4 vCPUs (Intel Xeon 6975P-C).", "Our DFT code, r²SCAN DFPT Γ-point phonons, permittivity and Born charges with their ground state (12 atoms, 36 k-points, further k-points of its own for the field's response): 31 s on 16 vCPUs (AMD EPYC)."]}}